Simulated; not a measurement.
{"formula": "TaNb5", "space_group": "Cmmm", "property": "orbital make-up of the electronic states", "method": {"name": "r²SCAN, with Löwdin's projections of the states", "program": "our DFT code", "known_error": "In our tests on 61 crystals, our DFT code and VASP agreed within 0.05 eV on a centre and 1 point on a share nine times in ten, but another choice of orbitals often changes a share by 10 to 60% of itself, and typically moves a centre by 0.1 eV, or by 0.3 for an early metal's d and 0.7 for a metal's p."}, "notes": ["Our DFT code projects the states on free atoms' orbitals, made orthogonal by Löwdin's method, and our own script averages over energy, so counts and shares are approximate.", "A shell's centre is the mean energy of the middle 80% of its filled states, over all its element's atoms, and its marks are the means around their 10% and 90% points. Its count includes its share of the bonds, so a formally empty shell has one too.", "Energies are from the Fermi level, and states are counted down to −17 eV. A shell may have gaps between its marks, so its centre is a mean and needn't be a level. Weight in a distant band can pull a mark far out, and the centre too.", "Densities of states are of both spins, and are converged to about 5%, except beside narrow peaks and in dips. Those at the Fermi level are averaged over about 0.1 eV, so beside a steep edge they take in its tail.", "The rest of the states lies in shells that aren't named, such as most elements' outer s, or in no orbital, as between the atoms. Most metals' empty p shells aren't projected on, so their neighbours' counts and shares take in part of that weight.", "These states are calculated without spin–orbit coupling, which would split Ta 5d."], "structure": {"cell": {"a": 4.693, "b": 9.914, "c": 4.649}, "sites": [["Ta", "2a", 0, 0, 0], ["Nb", "2c", 0.5, 0, 0.5], ["Nb", "4i", 0, 0.3318, 0], ["Nb", "4j", 0, 0.1667, 0.5]], "relaxed_in": "r²SCAN", "starting_structure": "a calculated one from the Alexandria database"}, "values": {"filled_shells": {"Ta 5d": {"electrons_per_atom": 3.9, "centre_eV": -1.65, "lower_mark_eV": -3.2, "upper_mark_eV": -0.3}, "Nb 4d": {"electrons_per_atom": 4.3, "centre_eV": -1.65, "lower_mark_eV": -3.3, "upper_mark_eV": -0.3}}, "states_at_the_fermi_level_per_eV_per_atom": 1.41, "mean_states_per_eV_per_atom_in_ranges_from_the_fermi_level": {"−1.5 to 0 eV": 1.54, "−0.3 to 0 eV": 1.75, "0 to 0.3 eV": 1.18, "0 to 1.5 eV": 0.64}, "shares_at_the_fermi_level_percent": {"Nb 4d": 71, "Ta 5d": 14, "the rest": 15}, "states_at_the_fermi_level_per_eV_per_atom_of_its_element": {"Ta 5d": 1.2, "Nb 4d": 1.21}}, "ground_state": {"method": "r²SCAN", "program": "our DFT code", "energy_above_hull_meV_per_atom": 3, "magnetic_order": "none"}, "notes_on_the_results": {"notes": ["Within 1.5 eV of the Fermi level the density of states, per eV and atom and averaged over about 0.1 eV, is highest (2.21) at −1.45 eV. It stays above half of that from −1.73 to +0.23 eV, which reaches beyond those 1.5 eV. Within 1.5 eV of the Fermi level it is lowest (0.37) at +1.05 eV."]}, "run_times": {"this_property": ["Our DFT code, r²SCAN single point with density of states (6 atoms, 648 k-points, 3,584-point k-mesh for the density of states): 15 s on 16 vCPUs (AMD EPYC)."]}}